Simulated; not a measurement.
{"formula": "LaNbSi3", "space_group": "P6_3/mmc", "property": "electric field gradients and quadrupole couplings", "method": {"name": "r²SCAN", "program": "dft", "known_error": "In our tests on 74 crystals, 83 quadrupole couplings of various elements lay typically 10% from the measured ones, and within 25% four times in five, though small ones can be far off."}, "notes": ["The gradients are for atoms at rest. Vzz is the tensor's principal value of largest size. A coupling is the size of eQVzz/h, for the isotope's tabulated quadrupole moment Q (Stone, IAEA, INDC(NDS)-0833, 2021)."], "caution": "Some of these results are doubtful; see the notes after them.", "structure": {"cell": {"a": 6.22, "c": 5.836}, "sites": [["La", "2c", "1/3", "2/3", 0.25], ["Nb", "2a", 0, 0, 0], ["Si", "6h", 0.7958, 0.5916, 0.25]], "relaxed_in": "r²SCAN", "starting_structure": "a calculated one from the Alexandria database"}, "values": {"sites": {"La": {"Vzz_1e21_V_per_m2": 0.97, "asymmetry": 0.0, "isotope": "139La", "quadrupole_coupling_size_MHz": 4.81, "highest_NQR_line_MHz": 1.03}, "Nb": {"Vzz_1e21_V_per_m2": -5.51, "asymmetry": 0.0, "Vzz_axis": "along c (towards a neighbouring Nb)", "isotope": "93Nb", "quadrupole_coupling_size_MHz": 42.6, "highest_NQR_line_MHz": 7.1}, "Si": {"Vzz_1e21_V_per_m2": -1.48, "asymmetry": 0.92}}}, "ground_state": {"method": "r²SCAN", "program": "dft", "energy_above_hull_meV_per_atom": 7, "magnetic_order": "none"}, "notes_on_the_results": {"notes": ["By Löwdin's projections, Nb's d orbitals hold 4.47 electrons, and dxy + dx²−y² − (dxz + dyz)/2 − dz² is +0.04, with z along the axis of Vzz. These counts move charge from anions to cations, so they compare only between sites with like neighbours, and to about 0.03 electron. A positive imbalance makes Vzz more positive, but uneven p orbitals, which aren't counted, often outweigh it.", "At La and Si, a coarser mesh of k-points may change the gradient by up to a quarter, or by 0.04 × 10²¹ V/m² where it is small.", "Where the asymmetry is near 1, Vzz's sign and axis say little."]}, "run_times": {"this_property": ["r²SCAN single point with electric field gradients (10 atoms, 2,366 k-points): 11 s on 16 vCPUs (AMD EPYC).", "r²SCAN single point with electric field gradients (10 atoms, 1,100 k-points): 15 s on 4 vCPUs (AMD EPYC).", "r²SCAN single point (10 atoms, 576 k-points): 15 s on 4 vCPUs (AMD EPYC).", "Together these used 4.9 vCPU-minutes."]}}